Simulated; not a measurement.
{"series": "The electrons' wind on atoms that jump 2.92 Å into a vacancy of Au", "what_changes": "the jumping element", "about": "These values are gathered from the members' own records, and the series may have further members that aren't given here. A pair of members is compared in the methods that have both. The methods disagree on it if two put it in opposite orders, each by more than any stated margin, and it's otherwise too close to tell if one is within that margin. Signs are counted likewise. A percentage is null where the mean size is within the margin. Agreement between methods doesn't show that they're right.", "quantities": [{"quantity": "the wind's coefficient K, in µΩ·cm, for a current along the jump", "methods_and_checks": ["By our own script, with one relaxation time, on Hamiltonians from plane-wave PAW DFT, for a named jump into a vacancy in the bulk. K is the current's work over the whole jump, divided by the jump's length, the charge e and the current density. It's negative where the atom is pushed along the electrons' flow, towards the anode, and K over the metal's resistivity is the wind's part of this jump's effective charge Z*. The field's direct force isn't in it. An element's measured Z* combines all the jumps that carry it through the crystal, and a solute's also has the flow of vacancies around it. This method missed its lab check. Against 14 firmly measured effective charges times resistivities, nearly all in noble or simple metals, the main method had the wrong sign in 1 (sodium, whose cold cell distorted), and erred by a factor of 1.7 on average, with a wrong sign counted as tenfold. Against 14 less certain ones it had the wrong sign in 4, and the factor was 3.3. In transition metals its sign was wrong in 3 of 4. Most measurements include the direct force, and laboratories differ severalfold. We found none for Ru, Mo, Rh, Ir, W or a compound."], "members": [{"member": "Mg", "r²SCAN": -5.0, "PBEsol": 0.0, "RPBE": -8.0, "LAK": -22.0}, {"member": "Al", "r²SCAN": -131.0, "PBEsol": -103.0, "RPBE": -151.0, "LAK": -214.0}, {"member": "Si", "note": "Another atom moves 1.0 Å from its site on the way.", "r²SCAN": -249.0, "PBEsol": -207.0, "RPBE": -271.0, "LAK": -348.0}, {"member": "Ti", "note": "The band itself, on fewer k-points, had its top at 0.94 eV. In r²SCAN the atom's d shell abruptly changes its filling, so K is rough. The straight line between two Hamiltonians is an assumption, and these runs can't say whether a real atom has such states. In r²SCAN an image's electronic state has less symmetry than its atoms. We kept to one of that state's equivalent copies, which share their K along the jump. The functionals differ widely here. A magnetic defect's scattering depends on how near each puts its spin-split levels to the Fermi level, so the first one's value is no surer than the others'. The search found moments, which the wind's runs have, but the path was relaxed without them.", "r²SCAN": -247.0, "PBEsol": -381.0, "RPBE": -494.0}, {"member": "V", "note": "The band itself, on fewer k-points, had its top at 0.98 eV. In r²SCAN the atom's d shell abruptly changes its filling, so K is rough. The straight line between two Hamiltonians is an assumption, and these runs can't say whether a real atom has such states. In r²SCAN two of its states lie within 0.01 eV at the start or the middle, which is too close to rank surely. The other would give another K, since each state feels its own force, and a switch has a share too. The functionals differ widely here. A magnetic defect's scattering depends on how near each puts its spin-split levels to the Fermi level, so the first one's value is no surer than the others'. The search found moments, which the wind's runs have, but the path was relaxed without them.", "r²SCAN": -132.0, "PBEsol": -421.0, "RPBE": -421.0}, {"member": "Cr", "r²SCAN": -65.0, "PBEsol": -83.0, "RPBE": -77.0}, {"member": "Mn", "r²SCAN": -17.0, "PBEsol": -25.0, "RPBE": -28.0}, {"member": "Fe", "note": "In r²SCAN and RPBE the atom's d shell abruptly changes its filling, so K is rough. The straight line between two Hamiltonians is an assumption, and these runs can't say whether a real atom has such states. In r²SCAN and RPBE an image's electronic state has less symmetry than its atoms. We kept to one of that state's equivalent copies, which share their K along the jump. The functionals differ widely here. A magnetic defect's scattering depends on how near each puts its spin-split levels to the Fermi level, so the first one's value is no surer than the others'.", "r²SCAN": -121.0, "PBEsol": -246.0, "RPBE": -167.0}, {"member": "Co", "note": "In r²SCAN, PBEsol and RPBE the atom's d shell abruptly changes its filling, so K is rough. The straight line between two Hamiltonians is an assumption, and these runs can't say whether a real atom has such states. In r²SCAN and RPBE two of its states lie within 0.01 eV at the start or the middle, which is too close to rank surely. The other would give another K, since each state feels its own force, and a switch has a share too. In r²SCAN and RPBE a start from free atoms ended in that other state. The functionals differ widely here. A magnetic defect's scattering depends on how near each puts its spin-split levels to the Fermi level, so the first one's value is no surer than the others'.", "r²SCAN": -34.0, "PBEsol": -205.0, "RPBE": -51.0}, {"member": "Ni", "note": "The band itself, on fewer k-points, had its top at 0.69 eV. In r²SCAN the atom's d shell abruptly changes its filling, so K is rough. The straight line between two Hamiltonians is an assumption, and these runs can't say whether a real atom has such states. In r²SCAN two of its states lie within 0.01 eV at the start or the middle, which is too close to rank surely. The other would give another K, since each state feels its own force, and a switch has a share too. In r²SCAN a start from free atoms ended in that other state. In r²SCAN an image's electronic state has less symmetry than its atoms. We kept to one of that state's equivalent copies, which share their K along the jump. The search found moments, which the wind's runs have, but the path was relaxed without them.", "r²SCAN": -48.0, "PBEsol": -100.0, "RPBE": -114.0}, {"member": "Cu", "r²SCAN": -36.0, "PBEsol": -33.0, "RPBE": -41.0, "LAK": -46.0}, {"member": "Zn", "r²SCAN": -79.0, "PBEsol": -65.0, "RPBE": -91.0, "LAK": -118.0}, {"member": "Ga", "r²SCAN": -211.0, "PBEsol": -182.0, "RPBE": -230.0, "LAK": -275.0}, {"member": "Ge", "r²SCAN": -393.0, "PBEsol": -353.0, "RPBE": -404.0, "LAK": -471.0}, {"member": "Zr", "note": "Even the cell's outer half moves by 0.07 Å (rms), so the strain fills the cell. ", "r²SCAN": -344.0, "PBEsol": -302.0, "RPBE": -362.0, "LAK": -466.0}, {"member": "Nb", "note": "The band itself, on fewer k-points, had its top at 1.24 eV. The search found moments, which the wind's runs have, but the path was relaxed without them. Even the cell's outer half moves by 0.07 Å (rms), so the strain fills the cell. ", "r²SCAN": -647.0, "PBEsol": -763.0, "RPBE": -787.0}, {"member": "Mo", "note": "The band itself, on fewer k-points, had its top at 1.32 eV. The functionals differ widely here. A magnetic defect's scattering depends on how near each puts its spin-split levels to the Fermi level, so the first one's value is no surer than the others'. The search found moments, which the wind's runs have, but the path was relaxed without them. Even the cell's outer half moves by 0.07 Å (rms), so the strain fills the cell. ", "r²SCAN": -269.0, "PBEsol": -455.0, "RPBE": -340.0}, {"member": "Ru", "note": "The band itself, on fewer k-points, had its top at 1.28 eV. In r²SCAN the atom's d shell abruptly changes its filling, so K is rough. The straight line between two Hamiltonians is an assumption, and these runs can't say whether a real atom has such states. The functionals differ widely here. A magnetic defect's scattering depends on how near each puts its spin-split levels to the Fermi level, so the first one's value is no surer than the others'. The search found moments, which the wind's runs have, but the path was relaxed without them. Even the cell's outer half moves by 0.07 Å (rms), so the strain fills the cell. ", "r²SCAN": -299.0, "PBEsol": -583.0, "RPBE": -518.0}, {"member": "Rh", "note": "Even the cell's outer half moves by 0.06 Å (rms), so the strain fills the cell. ", "r²SCAN": -249.0, "PBEsol": -251.0, "RPBE": -265.0, "LAK": -259.0}, {"member": "Pd", "r²SCAN": -62.0, "PBEsol": -69.0, "RPBE": -68.0, "LAK": -55.0}, {"member": "Ag", "r²SCAN": -14.0, "PBEsol": -17.0, "RPBE": -16.0, "LAK": -12.0}, {"member": "In", "r²SCAN": -134.0, "PBEsol": -114.0, "RPBE": -156.0, "LAK": -186.0}, {"member": "Sn", "r²SCAN": -291.0, "PBEsol": -261.0, "RPBE": -320.0, "LAK": -366.0}, {"member": "Sb", "r²SCAN": -492.0, "PBEsol": -447.0, "RPBE": -527.0, "LAK": -602.0}, {"member": "Hf", "note": "Even the cell's outer half moves by 0.07 Å (rms), so the strain fills the cell. ", "r²SCAN": -244.0, "PBEsol": -212.0, "RPBE": -252.0, "LAK": -321.0}, {"member": "Ta", "note": "Even the cell's outer half moves by 0.07 Å (rms), so the strain fills the cell. ", "r²SCAN": -691.0, "PBEsol": -617.0, "RPBE": -734.0, "LAK": -842.0}, {"member": "W", "note": "The band itself, on fewer k-points, had its top at 1.48 eV. The functionals differ widely here. A magnetic defect's scattering depends on how near each puts its spin-split levels to the Fermi level, so the first one's value is no surer than the others'. The search found moments, which the wind's runs have, but the path was relaxed without them. Even the cell's outer half moves by 0.07 Å (rms), so the strain fills the cell. ", "r²SCAN": -522.0, "PBEsol": -734.0, "RPBE": -615.0}, {"member": "Re", "note": "The band itself, on fewer k-points, had its top at 1.49 eV. The functionals differ widely here. A magnetic defect's scattering depends on how near each puts its spin-split levels to the Fermi level, so the first one's value is no surer than the others'. The search found moments, which the wind's runs have, but the path was relaxed without them. Even the cell's outer half moves by 0.07 Å (rms), so the strain fills the cell. ", "r²SCAN": -299.0, "PBEsol": -538.0, "RPBE": -387.0}, {"member": "Ir", "note": "Even the cell's outer half moves by 0.07 Å (rms), so the strain fills the cell. ", "r²SCAN": -384.0, "PBEsol": -369.0, "RPBE": -405.0, "LAK": -427.0}, {"member": "Pt", "r²SCAN": -141.0, "PBEsol": -138.0, "RPBE": -149.0, "LAK": -151.0}, {"member": "Au", "r²SCAN": -75.0, "PBEsol": -67.0, "RPBE": -79.0, "LAK": -93.0}], "agreement": {"margin": 20.0, "all methods": {"on_each_member's_sign": {"agree": 28, "disagree": 0, "too_close_to_tell": 3}, "on_each_pair's_order": {"agree": 367, "disagree": 50, "too_close_to_tell": 48}}, "PBEsol against r²SCAN": {"on_each_member's_sign": {"agree": 28, "disagree": 0, "too_close_to_tell": 3}, "on_each_pair's_order": {"agree": 376, "disagree": 39, "too_close_to_tell": 50}, "mean_difference": -45.7, "mean_absolute_difference_as_percent_of_the_mean_size": 32.9, "mean_absolute_difference_in_changes_between_members_as_percent_of_their_mean_size": 54.0}, "RPBE against r²SCAN": {"on_each_member's_sign": {"agree": 28, "disagree": 0, "too_close_to_tell": 3}, "on_each_pair's_order": {"agree": 398, "disagree": 21, "too_close_to_tell": 46}, "mean_difference": -51.7, "mean_absolute_difference_as_percent_of_the_mean_size": 23.1, "mean_absolute_difference_in_changes_between_members_as_percent_of_their_mean_size": 32.6}, "LAK against r²SCAN": {"on_each_member's_sign": {"agree": 17, "disagree": 0, "too_close_to_tell": 2}, "on_each_pair's_order": {"agree": 155, "disagree": 1, "too_close_to_tell": 15}, "mean_difference": -55.2, "mean_absolute_difference_as_percent_of_the_mean_size": 25.3, "mean_absolute_difference_in_changes_between_members_as_percent_of_their_mean_size": 26.2}}}]}